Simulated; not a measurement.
{"formula": "Mg30CdZnO32", "space_group": "P4/mmm", "property": "electric field gradients and quadrupole couplings", "method": {"name": "r²SCAN", "program": "dft", "known_error": "In our tests on 74 crystals, 83 quadrupole couplings of various elements lay typically 10% from the measured ones, and within 25% four times in five, though small ones can be far off."}, "notes": ["The gradients are for atoms at rest. Vzz is the tensor's principal value of largest size. A coupling is the size of eQVzz/h, for the isotope's tabulated quadrupole moment Q (Stone, IAEA, INDC(NDS)-0833, 2021). A site's number counts its element's sites in the structure's order.", "The remaining notes are on the crystal's structure and ground state.", "The gap in r²SCAN is typically 20 to 30% too narrow, by our tests."], "caution": "Some of these results are doubtful; see the notes after them.", "structure": {"cell": {"a": 8.461, "c": 8.45}, "sites": [["Mg", "1a", 0, 0, 0], ["Mg", "1b", 0, 0, 0.5], ["Mg", "2e", 0, 0.5, 0.5], ["Mg", "2f", 0, 0.5, 0], ["Mg", "4j", 0.2477, 0.2477, 0], ["Mg", "4k", 0.2499, 0.2499, 0.5], ["Mg", "8s", 0.2498, 0, 0.2503], ["Mg", "8t", 0.2473, 0.5, 0.2526], ["Cd", "1c", 0.5, 0.5, 0], ["Zn", "1d", 0.5, 0.5, 0.5], ["O", "2g", 0, 0, 0.2503], ["O", "2h", 0.5, 0.5, 0.2629], ["O", "4i", 0, 0.5, 0.2514], ["O", "4l", 0.2481, 0, 0], ["O", "4m", 0.2491, 0, 0.5], ["O", "4n", 0.2368, 0.5, 0], ["O", "4o", 0.2441, 0.5, 0.5], ["O", "8r", 0.2505, 0.2505, 0.2498]], "relaxed_in": "r²SCAN", "starting_structure": "a calculated one from the Materials Project"}, "values": {"sites": {"Mg1": {"Vzz_1e21_V_per_m2": 0.22, "asymmetry": 0.0, "isotope": "25Mg", "quadrupole_coupling_size_MHz": 1.07, "highest_NQR_line_MHz": 0.32}, "Mg2": {"Vzz_1e21_V_per_m2": 0.04, "asymmetry": 0.0, "isotope": "25Mg", "quadrupole_coupling_size_MHz": 0.191, "highest_NQR_line_MHz": 0.057}, "Mg3": {"Vzz_1e21_V_per_m2": -0.49, "asymmetry": 0.84, "isotope": "25Mg", "quadrupole_coupling_size_MHz": 2.35, "highest_NQR_line_MHz": 0.637}, "Mg4": {"Vzz_1e21_V_per_m2": -1.52, "asymmetry": 0.09, "isotope": "25Mg", "quadrupole_coupling_size_MHz": 7.32, "highest_NQR_line_MHz": 2.19}, "Mg5": {"Vzz_1e21_V_per_m2": 0.23, "asymmetry": 0.32, "isotope": "25Mg", "quadrupole_coupling_size_MHz": 1.12, "highest_NQR_line_MHz": 0.328}, "Mg6": {"Vzz_1e21_V_per_m2": 0.083, "asymmetry": 0.94, "isotope": "25Mg", "quadrupole_coupling_size_MHz": 0.397, "highest_NQR_line_MHz": 0.106}, "Mg7": {"Vzz_1e21_V_per_m2": 0.106, "asymmetry": 0.57, "isotope": "25Mg", "quadrupole_coupling_size_MHz": 0.509, "highest_NQR_line_MHz": 0.145}, "Mg8": {"Vzz_1e21_V_per_m2": 0.21, "asymmetry": 0.06, "isotope": "25Mg", "quadrupole_coupling_size_MHz": 0.998, "highest_NQR_line_MHz": 0.299}, "Cd": {"Vzz_1e21_V_per_m2": 1.03, "asymmetry": 0.0}, "Zn": {"Vzz_1e21_V_per_m2": -5.1, "asymmetry": 0.0, "Vzz_axis": "along c (towards a neighbouring O)", "isotope": "67Zn", "quadrupole_coupling_size_MHz": 15.0, "highest_NQR_line_MHz": 4.51}, "O1": {"Vzz_1e21_V_per_m2": -0.196, "asymmetry": 0.0, "isotope": "17O", "quadrupole_coupling_size_MHz": 0.121, "highest_NQR_line_MHz": 0.036}, "O2": {"Vzz_1e21_V_per_m2": 3.45, "asymmetry": 0.0, "isotope": "17O", "quadrupole_coupling_size_MHz": 2.13, "highest_NQR_line_MHz": 0.64}, "O3": {"Vzz_1e21_V_per_m2": 0.42, "asymmetry": 0.23, "isotope": "17O", "quadrupole_coupling_size_MHz": 0.263, "highest_NQR_line_MHz": 0.078}, "O4": {"Vzz_1e21_V_per_m2": 0.34, "asymmetry": 0.34, "isotope": "17O", "quadrupole_coupling_size_MHz": 0.209, "highest_NQR_line_MHz": 0.061}, "O5": {"Vzz_1e21_V_per_m2": -0.182, "asymmetry": 0.38, "isotope": "17O", "quadrupole_coupling_size_MHz": 0.113, "highest_NQR_line_MHz": 0.033}, "O6": {"Vzz_1e21_V_per_m2": 0.94, "asymmetry": 0.01, "isotope": "17O", "quadrupole_coupling_size_MHz": 0.579, "highest_NQR_line_MHz": 0.174}, "O7": {"Vzz_1e21_V_per_m2": 1.16, "asymmetry": 0.43, "isotope": "17O", "quadrupole_coupling_size_MHz": 0.717, "highest_NQR_line_MHz": 0.208}, "O8": {"Vzz_1e21_V_per_m2": 0.127, "asymmetry": 0.23, "isotope": "17O", "quadrupole_coupling_size_MHz": 0.079, "highest_NQR_line_MHz": 0.023}}}, "ground_state": {"method": "r²SCAN", "program": "dft", "energy_above_hull_meV_per_atom": 17, "magnetic_order": "none"}, "notes_on_the_results": {"notes": ["Where the asymmetry is near 1, Vzz's sign and axis say little."]}, "run_times": {"this_property": ["r²SCAN single point with electric field gradients (64 atoms, 5×5×5 k-mesh): 24 s on 16 vCPUs (AMD EPYC)."]}}